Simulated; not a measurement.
{"series": "A metal's adatom takes a ligand from the terrace and desorbs (the metal and its face: Ni on Ni(111); the atoms of that element that it already has: 1; its other ligands, which are O atoms: 0; the atoms of that element on the cell's terrace: 4)", "what_changes": "the element that it takes", "about": "These values are gathered from the members' own records, and the series may have further members that aren't given here. A pair of members is compared in the methods that have both. The methods disagree on it if two put it in opposite orders, each by more than any stated margin, and it's otherwise too close to tell if one is within that margin. Signs are counted likewise. A percentage is null where the mean size is within the margin. Agreement between methods doesn't show that they're right.", "quantities": [{"quantity": "the barrier to the ligand's uptake, from the lowest earlier minimum, in eV", "methods_and_checks": ["Plane-wave PAW DFT on slabs in the DFT code, with no zero-point terms. A learned potential proposed the structures, r²SCAN+rVV10 converged them, and any other method is a single point on those. This sort of step hasn't been checked against measurements. In a related check of 14 measured bonds of H, O, Cl and I atoms to metals, r²SCAN+rVV10 overbound by a mean 12% (28% in the four with a halogen), where RPBE erred by 5%. The methods' agreement is therefore also counted without them. Each member's path starts from just one arrangement. So a difference of several tenths of an eV, or as much as a barrier itself, may only reflect the side from which the ligand comes, or a missed path."], "members": [{"member": "F", "note": "Its own record lists a doubt. The barrier's saddle is that of the approach across the terrace, with the new bond's atoms still 3.7 Å apart. The new bond forms over another saddle than the barrier's, which r²SCAN+rVV10 puts at +0.25 eV from the surface before the step.", "r²SCAN+rVV10": 0.27, "rev-vdW-DF2": 0.05, "RPBE": -0.01}, {"member": "Cl", "note": "Its own record lists a doubt. Its saddle is very loose, or another motion's. The barrier's saddle is that of the approach across the terrace, with the new bond's atoms still 3.5 Å apart. Its path ends 0.30 eV above the lowest adsorbed product found.", "r²SCAN+rVV10": 0.11, "rev-vdW-DF2": 0.16, "RPBE": 0.16}, {"member": "Br", "note": "Its own record lists a doubt.", "r²SCAN+rVV10": 0.1, "rev-vdW-DF2": 0.03, "RPBE": 0.0}], "agreement": {"margin": 0.03, "rev-vdW-DF2 against r²SCAN+rVV10": {"on_each_member's_sign": {"agree": 2, "disagree": 0, "too_close_to_tell": 1}, "on_each_pair's_order": {"agree": 0, "disagree": 1, "too_close_to_tell": 2}, "mean_difference": -0.08, "mean_absolute_difference_as_percent_of_the_mean_size": 70.8, "mean_absolute_difference_in_changes_between_members_as_percent_of_their_mean_size": 158.8}, "RPBE against r²SCAN+rVV10": {"on_each_member's_sign": {"agree": 1, "disagree": 0, "too_close_to_tell": 2}, "on_each_pair's_order": {"agree": 0, "disagree": 1, "too_close_to_tell": 2}, "mean_difference": -0.11, "mean_absolute_difference_as_percent_of_the_mean_size": 89.6, "mean_absolute_difference_in_changes_between_members_as_percent_of_their_mean_size": 194.1}}}, {"quantity": "the reaction energy of the ligand's uptake, to the lowest adsorbed product found, in eV", "methods_and_checks": ["Plane-wave PAW DFT on slabs in the DFT code, with no zero-point terms. A learned potential proposed the structures, r²SCAN+rVV10 converged them, and any other method is a single point on those. This sort of step hasn't been checked against measurements. In a related check of 14 measured bonds of H, O, Cl and I atoms to metals, r²SCAN+rVV10 overbound by a mean 12% (28% in the four with a halogen), where RPBE erred by 5%. The methods' agreement is therefore also counted without them."], "members": [{"member": "F", "note": "Its own record lists a doubt.", "r²SCAN+rVV10": -0.42, "rev-vdW-DF2": -0.86, "RPBE": -0.9}, {"member": "Cl", "note": "Its own record lists a doubt.", "r²SCAN+rVV10": -0.4, "rev-vdW-DF2": -0.47, "RPBE": -0.5}, {"member": "Br", "note": "Its own record lists a doubt.", "r²SCAN+rVV10": -0.43, "rev-vdW-DF2": -0.55, "RPBE": -0.6}], "agreement": {"margin": 0.03, "rev-vdW-DF2 against r²SCAN+rVV10": {"on_each_member's_sign": {"agree": 3, "disagree": 0}, "on_each_pair's_order": {"agree": 0, "disagree": 0, "too_close_to_tell": 3}, "mean_difference": -0.21, "mean_absolute_difference_as_percent_of_the_mean_size": 50.4, "mean_absolute_difference_in_changes_between_members_as_percent_of_their_mean_size": null}, "RPBE against r²SCAN+rVV10": {"on_each_member's_sign": {"agree": 3, "disagree": 0}, "on_each_pair's_order": {"agree": 0, "disagree": 0, "too_close_to_tell": 3}, "mean_difference": -0.25, "mean_absolute_difference_as_percent_of_the_mean_size": 60.0, "mean_absolute_difference_in_changes_between_members_as_percent_of_their_mean_size": null}}}, {"quantity": "the desorption energy of the lowest adsorbed product found, in eV", "methods_and_checks": ["Plane-wave PAW DFT on slabs in the DFT code, with no zero-point terms. A learned potential proposed the structures, r²SCAN+rVV10 converged them, and any other method is a single point on those. This sort of step hasn't been checked against measurements. In a related check of 14 measured bonds of H, O, Cl and I atoms to metals, r²SCAN+rVV10 overbound by a mean 12% (28% in the four with a halogen), where RPBE erred by 5%. The methods' agreement is therefore also counted without them."], "members": [{"member": "F", "note": "Its own record lists a doubt.", "r²SCAN+rVV10": 2.84, "rev-vdW-DF2": 2.45, "RPBE": 1.43}, {"member": "Cl", "note": "Its own record lists a doubt.", "r²SCAN+rVV10": 3.09, "rev-vdW-DF2": 3.01, "RPBE": 1.52}, {"member": "Br", "note": "Its own record lists a doubt.", "r²SCAN+rVV10": 3.19, "rev-vdW-DF2": 3.11, "RPBE": 1.45}], "agreement": {"margin": 0.03, "all methods but RPBE": {"on_each_member's_sign": {"agree": 3, "disagree": 0}, "on_each_pair's_order": {"agree": 3, "disagree": 0}}, "all methods": {"on_each_member's_sign": {"agree": 3, "disagree": 0}, "on_each_pair's_order": {"agree": 1, "disagree": 1, "too_close_to_tell": 1}}, "rev-vdW-DF2 against r²SCAN+rVV10": {"on_each_member's_sign": {"agree": 3, "disagree": 0}, "on_each_pair's_order": {"agree": 3, "disagree": 0}, "mean_difference": -0.183, "mean_absolute_difference_as_percent_of_the_mean_size": 6.0, "mean_absolute_difference_in_changes_between_members_as_percent_of_their_mean_size": 88.6}, "RPBE against r²SCAN+rVV10": {"on_each_member's_sign": {"agree": 3, "disagree": 0}, "on_each_pair's_order": {"agree": 1, "disagree": 1, "too_close_to_tell": 1}, "mean_difference": -1.57, "mean_absolute_difference_as_percent_of_the_mean_size": 51.8, "mean_absolute_difference_in_changes_between_members_as_percent_of_their_mean_size": 94.3}}}, {"quantity": "the reaction energy, to the product in the gas, in eV", "methods_and_checks": ["Plane-wave PAW DFT on slabs in the DFT code, with no zero-point terms. A learned potential proposed the structures, r²SCAN+rVV10 converged them, and any other method is a single point on those. This sort of step hasn't been checked against measurements. In a related check of 14 measured bonds of H, O, Cl and I atoms to metals, r²SCAN+rVV10 overbound by a mean 12% (28% in the four with a halogen), where RPBE erred by 5%. The methods' agreement is therefore also counted without them."], "members": [{"member": "F", "note": "Its own record lists a doubt.", "r²SCAN+rVV10": 2.42, "rev-vdW-DF2": 1.59, "RPBE": 0.54}, {"member": "Cl", "note": "Its own record lists a doubt.", "r²SCAN+rVV10": 2.69, "rev-vdW-DF2": 2.55, "RPBE": 1.02}, {"member": "Br", "note": "Its own record lists a doubt.", "r²SCAN+rVV10": 2.77, "rev-vdW-DF2": 2.57, "RPBE": 0.85}], "agreement": {"margin": 0.03, "all methods but RPBE": {"on_each_member's_sign": {"agree": 3, "disagree": 0}, "on_each_pair's_order": {"agree": 2, "disagree": 0, "too_close_to_tell": 1}}, "all methods": {"on_each_member's_sign": {"agree": 3, "disagree": 0}, "on_each_pair's_order": {"agree": 2, "disagree": 1}}, "rev-vdW-DF2 against r²SCAN+rVV10": {"on_each_member's_sign": {"agree": 3, "disagree": 0}, "on_each_pair's_order": {"agree": 2, "disagree": 0, "too_close_to_tell": 1}, "mean_difference": -0.39, "mean_absolute_difference_as_percent_of_the_mean_size": 14.8, "mean_absolute_difference_in_changes_between_members_as_percent_of_their_mean_size": 197.1}, "RPBE against r²SCAN+rVV10": {"on_each_member's_sign": {"agree": 3, "disagree": 0}, "on_each_pair's_order": {"agree": 2, "disagree": 1}, "mean_difference": -1.82, "mean_absolute_difference_as_percent_of_the_mean_size": 69.4, "mean_absolute_difference_in_changes_between_members_as_percent_of_their_mean_size": 71.4}}}]}